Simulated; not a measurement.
{"formula": "Ti2Pd2AlSb", "space_group": "I-42d", "property": "band gap under pressure", "method": {"name": "r²SCAN, from cells of slightly less and more volume with the shape and atoms relaxed, at 0 K", "program": "dft", "known_error": "In our tests of r²SCAN on nine mostly stiff crystals without moments, the gap's dE/d ln V was on average 1.0 eV from the measured one and its dE/dP 7 meV per GPa, though a soft crystal's error per GPa can be many times that."}, "notes": ["The slopes leave out spin–orbit coupling, which can change them.", "The remaining notes are on the crystal's structure and ground state.", "In an intermetallic compound, boride, carbide or silicide of a transition metal, the gap in r²SCAN can be too wide as well as too narrow."], "values": {"gap_slope_with_pressure_meV_per_GPa": 7.8, "gap_slope_with_log_volume_eV": -1.03, "least_direct_gap_slope_with_log_volume_eV": -1.07, "hydrostatic_bulk_modulus_GPa": 131}, "structure": {"cell": {"a": 6.075, "c": 12.145}, "sites": [["Ti", "8c", 0, 0, 0.2448], ["Pd", "8d", 0.2383, 0.25, 0.125], ["Al", "4a", 0, 0, 0], ["Sb", "4b", 0, 0, 0.5]], "relaxed_in": "r²SCAN", "starting_structure": "a calculated one from the Open Quantum Materials Database"}, "ground_state": {"method": "r²SCAN", "program": "dft", "energy_above_hull_meV_per_atom": 59, "band_gap_eV": 0.67, "band_gap_with_spin_orbit_eV": 0.64, "magnetic_order": "none"}, "notes_on_the_results": {"notes": ["With 2% less and more volume (steps of 0.02 in ln V), and the shape and atoms relaxed, the pressure changes by +2.75 and −2.51 GPa, which is a bulk modulus of 131 GPa. Each 1% of volume changes a by 0.32% and c by 0.35%.", "The r²SCAN gap changes by +21 meV when squeezed and by −20 meV when stretched, so dE/d ln V is −1.03 eV and dE/dP is 7.8 meV per GPa.", "The least direct gap changes by +22 meV when squeezed and by −21 meV when stretched, so its dE/d ln V is −1.07 eV and its dE/dP is 8.1 meV per GPa."]}, "run_times": {"this_property": ["r²SCAN relaxation in a fixed cell, 5 runs (12 atoms, 200 k-points): from 10 s (1 step) to 16 s (3 steps) on 16 vCPUs (AMD EPYC), summing to 64 s.", "r²SCAN single point with band energies, 3 runs (12 atoms, 5×5×5 k-mesh): from 19 s to 20 s (both of those: bands at 32 k-points) on 4 vCPUs (AMD EPYC), summing to 59 s.", "Together these used 21 vCPU-minutes."]}}